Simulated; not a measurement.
{"formula": "Ti2Fe5AlB2", "space_group": "P4/mbm", "property": "magnetic ground state among collinear orders", "method": {"name": "r²SCAN", "program": "dft", "known_error": "On metals of V to Ni other than oxides and halides in our tests, it told rightly whether a magnet has a net moment or is an antiferromagnet in 82 of 96, made strong magnets' net moments 14% too large on average, and gave moments to 13 of 22 that have no magnetic order. Its competing phases and elements may have used any of our builds. Put on one zero, their energies agreed within 0.13 meV per atom in nine of ten, but about one magnetic run in fifty ended in another state."}, "notes": ["The moments are spins alone, and a site's is that within a sphere whose radius is about 0.4 of its atom's shortest bond.", "A label such as Fe1 counts that element's sites, in the structure's order.", "Moments that are too large can reverse the polarisation's sign, as they do in iron.", "r²SCAN puts the magnetic metals Cr, Fe and Co too low in energy beside many of their compounds, so one that has been made can seem unstable, most of all where that element is among its competing phases.", "In our tests r²SCAN made most magnetic metals' net moments too large, a few by over half. A weak moment can be several times too large, and even a large one may not be real."], "caution": "Some of these results are doubtful; see the notes after them.", "values": {"magnetic_order": "ferrimagnetic", "kind_of_order_is_decided_in_this_method": true, "net_moment_μB_per_formula_unit": 4.63, "magnetisation_T": 0.5, "site_moments_μB": {"Ti": -0.55, "Fe1": 1.19, "Fe2": 1.34, "Al": -0.04, "B": -0.1}, "spin_polarisation_at_fermi_level_percent": -63, "list_of_orders": [{"order": "the ground state's order (spins opposed in none of the Fe1–Fe2 pairs at 2.44 Å, all of the Fe1–Ti pairs at 2.58 Å, none of the Fe1–Fe1 pairs at 3.01 Å and none at 5.97 Å)", "energy_meV_per_magnetic_atom": 0}, {"order": "spins opposed in half of the Fe1–Fe2 pairs at 2.44 Å, half of the Fe1–Ti pairs at 2.58 Å, none of the Fe1–Fe1 pairs at 3.01 Å and all at 5.97 Å", "energy_meV_per_magnetic_atom": 6.4}, {"order": "parallel spins", "energy_meV_per_magnetic_atom": 11.5}]}, "structure": {"cell": {"a": 8.448, "c": 3.013}, "sites": [["Ti", "4g", 0.1751, 0.6751, 0], ["Fe", "2c", 0, 0.5, 0.5], ["Fe", "8j", 0.0685, 0.2196, 0.5], ["Al", "2a", 0, 0, 0], ["B", "4g", 0.3775, 0.8775, 0]], "relaxed_in": "r²SCAN", "starting_structure": "a calculated one from the Alexandria database"}, "ground_state": {"method": "r²SCAN", "program": "dft", "energy_above_hull_meV_per_atom": 153}, "notes_on_the_results": {"notes": ["By their coarse meshes of k-points, the list's energies can be several meV off.", "The polarisation is averaged over about 0.1 eV, and is negative since it favours the minority spin.", "This is the lowest state found from 81 collinear starts. The list's distances and energies, per Fe, are from rougher runs with fewer k-points, on the structure relaxed from parallel spins. With the two compared states relaxed and with the full k-points, this state lies 8.8 meV per Fe below the state whose large Fe spins are parallel. The list leaves out further states, from +29 up."]}}